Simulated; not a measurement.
{"formula": "Ti2NiCu3", "space_group": "Fddd", "property": "relaxed structure and formation energy", "method": {"name": "r²SCAN", "program": "dft", "known_error": "On alloys and other crystals with few anions or none in our tests, it missed measured formation enthalpies by 0.05 eV per atom and volumes by 1.5% on average. Its competing phases and elements may have used any of our builds. Put on one zero, their energies agreed within 0.13 meV per atom in nine of ten, but about one magnetic run in fifty ended in another state."}, "notes": ["A learned potential took the relaxation's first steps, and DFT finished it. No distortion of lower symmetry was looked for, except any that an order of spins or orbitals brings, so the crystal may be unstable against one.", "The hull is built from a list of measured and predicted phases of these elements, in the same method. Most of those were relaxed by a learned potential and then loosely by DFT, which in a few left the potential's cell as it was.", "In our tests the cohesive energies of 22 transition metals missed by 0.4 eV per atom on average, and a compound carries its elements' errors in proportion.", "The states at the Fermi level are averaged over about 0.1 eV.", "A label such as Cu1 counts that element's sites, in the structure's order.", "The formation energy is relative to ω-Ti (lower in r²SCAN than its usual form), ferromagnetic fcc Ni and fcc Cu.", "Our list of phases has no other structure of this formula, so none was compared."], "structure": {"origin_choice": 2, "cell": {"a": 5.616, "b": 6.756, "c": 16.195}, "sites": [["Ti", "16g", 0.125, 0.125, 0.3022], ["Ni", "8a", 0.125, 0.125, 0.125], ["Cu", "8b", 0.125, 0.125, 0.625], ["Cu", "16g", 0.125, 0.125, 0.4617]], "relaxed_in": "r²SCAN", "before_relaxation": {"source": "a calculated one from the Alexandria database", "space_group": "Fddd", "origin_choice": 2, "cell": {"a": 5.671, "b": 6.84, "c": 16.314}, "sites": [["Ti", "16g", 0.125, 0.125, 0.3017], ["Ni", "8a", 0.125, 0.125, 0.125], ["Cu", "8b", 0.125, 0.125, 0.625], ["Cu", "16g", 0.125, 0.125, 0.4615]]}}, "values": {"formation_energy_eV_per_atom": -0.142, "energy_above_hull_meV_per_atom": 77, "cohesive_energy_eV_per_atom": 4.43, "band_gap_eV": 0.0, "states_at_fermi_level_per_eV_per_atom": 0.28, "unenhanced_sommerfeld_coefficient_mJ_per_K2_per_mol_of_atoms": 0.67, "density_g_per_cm3": 7.46, "volume_Å3_per_atom": 12.8, "magnetic_order": "none", "dimensions_of_bonding": 3, "is_polar": false, "nearest_neighbours_Å": {"Ti–Cu": 2.49, "Ti–Ni": 2.49, "Cu–Cu": 2.52}, "neighbours": {"Ti": "3 Ni (2 at 2.49 and 1 at 2.87 Å), 7 Cu at 2.49 to 2.82 Å and 2 Ti at 2.77 Å [cuboctahedron]", "Ni": "6 Ti (4 at 2.49 and 2 at 2.87 Å) and 6 Cu (4 at 2.61 and 2 at 2.81 Å) [cuboctahedron]", "Cu1": "4 Ti at 2.49 Å, 6 Cu (4 at 2.61 and 2 at 2.64 Å) and 2 Ni at 2.81 Å [cuboctahedron]", "Cu2": "5 Cu (2 at 2.52, 2 at 2.61 and 1 at 2.64 Å), 5 Ti (1 at 2.58, 2 at 2.64 and 2 at 2.82 Å) and 2 Ni at 2.61 Å [cuboctahedron]"}, "lowest_mixture_of_other_formulas": [{"formula": "TiCu2", "space_group": "Cmcm", "share_of_atoms": 0.5, "formation_energy_eV_per_atom": -0.129, "structure_is_from": "the Materials Project"}, {"formula": "TiNiCu", "space_group": "I4mm", "share_of_atoms": 0.5, "formation_energy_eV_per_atom": -0.309, "structure_is_from": "the Materials Project"}], "energy_above_that_mixture_meV_per_atom": 77}, "notes_on_the_results": {"notes": ["No lower state came from starting with parallel or opposed spins.", "Its electrons could fill whole bands, but these overlap the next by at least 1.02 eV."]}, "run_times": {"relaxation_and_ground_state": ["The learned potential PET-OMat, first guess at the structure, which DFT may not use (12 atoms): 8 s on 4 vCPUs (AMD EPYC).", "r²SCAN single point, 9 runs (12 atoms): from 20 s (243 k-points, light settings) to 68 s (243 k-points, spin-polarised, light settings) on 4 vCPUs (Intel Xeon), summing to 6.1 min.", "r²SCAN single point, 3 runs (spin-polarised, light settings): from 17 s (12 atoms, 243 k-points) to 49 s (24 atoms, 120 k-points) on 16 vCPUs (Intel Xeon), summing to 1.7 min.", "r²SCAN relaxation (12 atoms, 252 k-points, 7 steps): 30 s on 16 vCPUs (Intel Xeon).", "r²SCAN single point with band energies (12 atoms, 288 k-points, bands at 251 k-points): 29 s on 16 vCPUs (Intel Xeon).", "Together these used 67 vCPU-minutes."]}}